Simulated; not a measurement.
{"formula": "Cs2CuCl5", "space_group": "I4mm", "property": "relaxed structure and formation energy", "method": {"name": "r²SCAN+rVV10", "program": "dft"}, "notes": ["A learned potential took the relaxation's first steps, and DFT finished it. No distortion of lower symmetry was looked for, except any that an order of spins or orbitals brings, so the crystal may be unstable against one.", "The hull is built from a list of measured and predicted phases of these elements, in the same method. Most of those were relaxed by a learned potential and then loosely by DFT, which in a few left the potential's cell as it was.", "In our tests the cohesive energies of 22 transition metals missed by 0.4 eV per atom on average, and a compound carries its elements' errors in proportion.", "A label such as Cl1 counts that element's sites, in the structure's order.", "The formation energy is relative to bcc Cs, fcc Cu and Cl₂ molecules.", "Our list of phases has no other structure of this formula, so none was compared."], "caution": "Some of these results are doubtful; see the notes after them.", "values": {"formation_energy_eV_per_atom": -1.518, "energy_above_hull_meV_per_atom": 36, "cohesive_energy_eV_per_atom": 3.05, "band_gap_eV": 0.39, "gap_is_direct": false, "least_direct_gap_eV": 0.57, "density_g_per_cm3": 3.38, "volume_Å3_per_atom": 31.07, "magnetic_order": "none", "dimensions_of_bonding": 3, "is_polar": true, "nearest_neighbours_Å": {"Cu–Cl": 2.21, "Cs–Cl": 3.52}, "neighbours": {"Cs": "10 Cl (4 at 3.52, 2 at 3.55 and 4 at 3.56 Å)", "Cu": "5 Cl (4 at 2.21 and 1 at 2.59 Å) [CuCl₅ square pyramid]", "Cl1": "1 Cu at 2.59 Å and 4 Cs at 3.55 Å", "Cl2": "1 Cu at 2.21 Å and 4 Cs (2 at 3.52 and 2 at 3.56 Å)"}, "lowest_mixture_of_other_formulas": [{"formula": "Cs2CuCl4", "space_group": "Cmce", "share_of_atoms": 0.583, "formation_energy_eV_per_atom": -1.732, "structure_is_by_analogy": true}, {"formula": "Cs2CuCl7", "space_group": "I4/mmm", "share_of_atoms": 0.417, "formation_energy_eV_per_atom": -1.306, "structure_is_by_analogy": true}], "energy_above_that_mixture_meV_per_atom": 36}, "structure": {"cell": {"a": 7.074, "c": 9.936}, "sites": [["Cs", "4b", 0, 0.5, 0], ["Cu", "2a", 0, 0, 0.2249], ["Cl", "2a", 0, 0, 0.9645], ["Cl", "8c", 0.2195, 0.2195, 0.2527]], "relaxed_in": "r²SCAN+rVV10", "before_relaxation": {"source": "a calculated one from the Alexandria database", "space_group": "I4mm", "cell": {"a": 7.353, "c": 10.074}, "sites": [["Cs", "4b", 0, 0.5, 0], ["Cu", "2a", 0, 0, 0.2265], ["Cl", "2a", 0, 0, 0.9625], ["Cl", "8c", 0.213, 0.213, 0.2538]]}}, "notes_on_the_results": {"notes": ["With a gap as narrow as this crystal's, r²SCAN+rVV10 can put the wrong valley lowest, as it does in Ge.", "The Cs₂CuCl₄ in the mixture lies 13 meV per atom below a measured form, which is in space group Pnma (COD 4124510).", "The relaxed crystal is itself among the listed phases, one from Alexandria.", "No moments survive from a start with parallel spins.", "The band gap is indirect, from Γ to the zone-boundary point k = (0.5, 0.5, 0.5). The least direct gap lies at Γ. Here k is in the reciprocal axes of the conventional cell.", "In r²SCAN+rVV10, a gap as narrow as this crystal's is often half the real one, or less."], "on_the_method": {"known_error": "On compounds with a large volume per atom in our tests, it missed measured formation enthalpies by 0.06 eV per atom and volumes by 1.7% on average. Its competing phases and elements may have used any of our builds. Put on one zero, their energies agreed within 0.13 meV per atom in nine of ten, but about one magnetic run in fifty ended in another state."}}, "run_times": {"relaxation_and_ground_state": ["The learned potential PET-MAD, first guess at the structure, which DFT may not use (8 atoms): 9 s on 4 vCPUs (Intel Xeon).", "r²SCAN+rVV10 single point, 3 runs (8 atoms): from 13 s (6×6×6 k-mesh) to 25 s (75 k-points, spin-polarised) on 4 vCPUs (Intel Xeon), summing to 51 s.", "r²SCAN+rVV10 relaxation (8 atoms, 75 k-points, 5 steps): 26 s on 4 vCPUs (Intel Xeon).", "r²SCAN+rVV10 single point with band energies, 2 runs (8 atoms, 5×5×5 k-mesh): 21 s (bands at 7 k-points) and 40 s (bands at 60 k-points) on 4 vCPUs (Intel Xeon).", "Together these used 9.8 vCPU-minutes."]}}